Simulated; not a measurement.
{"material": "amorphous Zr₃₆Hf₃₃Si₃₁ oxide", "family": "amorphous high-κ oxides", "design": {"base": "Zr", "second": "Hf", "second_percent": 33, "third": "Si", "third_percent": 31, "fourth": null, "fourth_percent": 0, "nitrogen": 0}, "nominal_atomic_percent": {"Hf": 11.0, "O": 66.67, "Si": 10.33, "Zr": 12.0}, "method": "One cell of this glass, which learned potentials quenched from the melt and DFT then relaxed. One cell's values scatter about the glass's. Springs kept the hot anions from pairing. So fast a quench leaves more disorder than a real glass has, and the composition may really crystallise or unmix. VASP then calculated the cells in r²SCAN+rVV10 at one k-point, without spin. A cell counts as relaxed if no force is over 0.15 eV/Å. A learned potential proposes how the ions follow a strain or a field, and directions in which it slides are pinned. That can leave one cell's modulus a fifth too high. The moduli are Voigt's averages, an upper bound. Neighbours are counted within 1.32 times the cation's usual distance to its three nearest anions, and their means are over the cations. The mean bond length averages each kind of bond's median. The formation energy is from the elements' crystals and molecules, whose runs had their own cutoff and k-meshes, with no correction. The electrons' responses are plain r²SCAN's. The spectrum is of independent electrons on a finer mesh, with the empty bands raised by HSE06's shift. Tauc's line is fitted where α is 30,000 to 200,000 per cm, and no gap is given where it ends well below the cells' lowest transitions. The index is at 633 nm, from ε∞ in a finite field, with that spectrum's dispersion.", "check_against_measurements": {"summary": "Against measurements on dense films and bulk glasses of oxides and oxynitrides, this method's mean error, and its root-mean-square error in a change, were: density 1% low and 5% (45 cases); Young's modulus 18% low and 21% (29 cases); index 1% high and 3% (34 cases); dielectric constant κ 3% low and 37% (76 cases); Tauc gap 13% low and 23% (31 cases, and 1 with no value). Over amorphous materials of all sorts, they were 1% high and 2% for 50 bond lengths, and 1% high and 13% for 53 coordination numbers. No formation energy or thermal conductivity was compared.", "properties": {"density": {"bar": "met", "least_change_taken_as_resolved": "12%"}, "Young's modulus": {"bar": "missed, with an error in a change of 21% (23% among films), against a bar of 11% and 64% for predicting no change", "least_change_taken_as_resolved": "26%"}, "refractive index": {"bar": "missed, with an error in a change of 4.1% among films, against a bar of 3.5% and 19% for predicting no change", "least_change_taken_as_resolved": "7%"}, "dielectric constant κ": {"bar": "missed, with an error in a change of 37% (45% among films), against a bar of 15% and 90% for predicting no change", "least_change_taken_as_resolved": "57%"}, "Tauc gap": {"bar": "missed, with an error in a change of 23%, against a bar of 9% and 39% for predicting no change", "least_change_taken_as_resolved": "26%"}, "mean bond length": {"bar": "missed, with an error in a change of 2.7% among films, against a bar of 2% and 22% for predicting no change", "least_change_taken_as_resolved": "4%"}, "mean coordination number": {"bar": "missed, with an error in a change of 13% (15% among films), against a bar of 10% and 69% for predicting no change", "least_change_taken_as_resolved": "17%"}}}, "known_limit": "In the comparison with measurements, five of nine films with much La or Zr had a calculated κ of 1.6 to 1.8 times the measured one, though two of LaLuO₃ had a third too little. So a rise in κ that comes from adding either may not be real.", "atoms_in_the_cell": {"Hf": 11, "O": 66, "Si": 10, "Zr": 12}, "density_g_per_cm3": 5.631, "youngs_modulus_gpa": 90.523, "mean_coordination": 5.455, "mean_bond_length_angstrom": 2.008, "formation_energy_ev_per_atom": -3.438, "bulk_modulus_gpa": 72.39, "shear_modulus_gpa": 35.043, "failures": [], "structure_from_the_learned_potential": {"cubic_cell_side_angstrom": 10.935, "positions_angstrom": {"Hf": [[2.619, 1.906, 5.247], [7.13, 5.611, 2.945], [1.343, 4.847, 3.595], [1.106, 7.821, 4.684], [0.033, 4.312, 0.764], [4.981, 7.597, 0.246], [1.531, 2.342, 8.82], [7.477, 5.022, 10.435], [5.158, 0.414, 0.332], [2.264, 9.93, 10.507], [0.817, 8.485, 7.882]], "O": [[1.108, 5.877, 0.254], [0.845, 10.878, 0.75], [9.913, 8.4, 1.554], [2.927, 7.952, 0.222], [8.174, 6.291, 8.989], [6.572, 7.125, 1.603], [10.848, 2.021, 7.69], [2.048, 9.98, 8.445], [9.741, 3.07, 5.417], [10.001, 8.301, 4.159], [4.711, 2.778, 4.997], [7.379, 1.633, 3.722], [5.566, 10.619, 3.421], [5.51, 4.037, 7.872], [7.427, 4.7, 4.834], [0.783, 8.374, 10.035], [2.091, 3.881, 5.224], [6.513, 4.353, 1.521], [7.493, 3.313, 9.654], [2.624, 1.051, 10.044], [8.629, 7.34, 6.426], [6.844, 1.033, 1.121], [7.215, 2.792, 6.326], [2.537, 3.867, 2.031], [5.175, 5.614, 3.976], [8.853, 4.801, 7.036], [1.985, 7.491, 6.541], [3.37, 10.701, 1.309], [0.579, 6.725, 2.853], [5.78, 9.361, 0.911], [9.318, 0.589, 5.896], [4.299, 2.125, 1.162], [0.426, 5.808, 5.21], [8.875, 9.965, 10.351], [4.077, 6.213, 1.722], [1.941, 4.154, 8.233], [5.31, 1.267, 9.438], [9.378, 1.248, 1.772], [9.199, 4.844, 0.329], [0.44, 9.29, 6.054], [10.882, 3.888, 2.644], [10.689, 6.592, 7.845], [2.731, 6.454, 4.068], [4.666, 9.336, 7.302], [3.849, 0.262, 5.171], [8.163, 10.224, 2.586], [7.04, 9.028, 8.568], [8.987, 6.164, 2.761], [7.064, 7.393, 4.155], [0.828, 2.728, 10.799], [0.776, 1.307, 5.319], [6.08, 7.26, 6.712], [5.641, 0.867, 6.971], [4.264, 9.928, 9.922], [2.375, 6.612, 8.951], [5.386, 5.546, 10.529], [3.79, 5.421, 6.696], [3.515, 3.902, 10.228], [4.536, 8.26, 3.291], [8.038, 0.551, 8.438], [7.36, 9.412, 5.553], [2.808, 1.638, 7.337], [5.051, 7.364, 9.109], [1.908, 9.203, 3.589], [2.45, 1.273, 3.22], [9.625, 9.383, 7.902]], "Si": [[10.421, 1.758, 6.132], [8.368, 9.966, 8.832], [4.115, 6.685, 3.3], [9.095, 6.275, 7.662], [7.891, 0.963, 2.35], [8.391, 3.828, 5.836], [10.029, 7.375, 2.763], [5.686, 8.315, 7.962], [1.739, 7.072, 10.377], [7.22, 7.797, 5.703]], "Zr": [[4.077, 5.18, 8.818], [9.866, 10.323, 1.052], [1.685, 5.479, 6.743], [3.449, 10.311, 3.357], [9.425, 9.611, 5.803], [4.416, 4.185, 1.038], [5.371, 4.436, 5.863], [4.04, 0.107, 8.123], [2.268, 1.762, 1.247], [6.57, 8.958, 2.763], [5.88, 1.057, 5.004], [6.785, 2.074, 8.293]]}}, "structure_relaxed_by_dft": {"cubic_cell_side_angstrom": 10.903, "positions_angstrom": {"Hf": [[2.628, 1.902, 5.239], [7.108, 5.571, 2.922], [1.332, 4.829, 3.574], [1.104, 7.805, 4.667], [10.89, 4.28, 0.758], [4.961, 7.581, 0.246], [1.538, 2.34, 8.813], [7.426, 5.039, 10.398], [5.145, 0.41, 0.338], [2.257, 9.892, 10.485], [0.813, 8.47, 7.862]], "O": [[1.08, 5.837, 0.247], [0.855, 10.854, 0.764], [9.85, 8.351, 1.528], [2.907, 7.917, 0.232], [8.127, 6.306, 8.954], [6.566, 7.091, 1.578], [10.822, 2.012, 7.684], [2.043, 9.958, 8.425], [9.733, 3.07, 5.403], [9.97, 8.275, 4.129], [4.706, 2.774, 5.002], [7.377, 1.672, 3.711], [5.573, 10.605, 3.392], [5.48, 4.014, 7.865], [7.415, 4.696, 4.816], [0.764, 8.358, 10.015], [2.076, 3.867, 5.208], [6.479, 4.317, 1.503], [7.506, 3.328, 9.618], [2.631, 1.035, 10.021], [8.605, 7.331, 6.397], [6.835, 1.043, 1.111], [7.198, 2.791, 6.31], [2.533, 3.858, 2.044], [5.163, 5.594, 3.961], [8.826, 4.792, 7.023], [1.982, 7.477, 6.518], [3.365, 10.652, 1.305], [0.584, 6.702, 2.827], [5.78, 9.336, 0.915], [9.272, 0.595, 5.89], [4.284, 2.109, 1.162], [0.41, 5.807, 5.185], [8.826, 9.91, 10.337], [4.065, 6.209, 1.718], [1.934, 4.15, 8.209], [5.3, 1.261, 9.417], [9.373, 1.275, 1.737], [9.132, 4.875, 0.355], [0.44, 9.274, 6.029], [10.838, 3.853, 2.638], [10.659, 6.577, 7.828], [2.72, 6.438, 4.065], [4.624, 9.289, 7.266], [3.858, 0.256, 5.167], [8.167, 10.227, 2.597], [7.01, 9.009, 8.518], [8.966, 6.117, 2.771], [7.057, 7.362, 4.122], [0.809, 2.705, 10.767], [0.784, 1.289, 5.311], [6.059, 7.221, 6.676], [5.648, 0.847, 6.96], [4.261, 9.871, 9.899], [2.352, 6.606, 8.926], [5.335, 5.52, 10.503], [3.779, 5.408, 6.674], [3.478, 3.855, 10.199], [4.545, 8.242, 3.291], [8.036, 0.558, 8.425], [7.316, 9.395, 5.514], [2.814, 1.644, 7.323], [5.036, 7.327, 9.077], [1.902, 9.176, 3.548], [2.463, 1.268, 3.224], [9.6, 9.351, 7.878]], "Si": [[10.395, 1.748, 6.124], [8.346, 9.932, 8.807], [4.104, 6.67, 3.295], [9.066, 6.271, 7.638], [7.887, 0.999, 2.336], [8.378, 3.822, 5.816], [9.993, 7.336, 2.743], [5.66, 8.28, 7.926], [1.713, 7.047, 10.359], [7.195, 7.774, 5.667]], "Zr": [[4.039, 5.154, 8.793], [9.84, 10.29, 1.053], [1.675, 5.468, 6.713], [3.457, 10.274, 3.354], [9.399, 9.584, 5.767], [4.39, 4.163, 1.042], [5.37, 4.437, 5.855], [4.032, 0.103, 8.1], [2.246, 1.741, 1.249], [6.58, 8.94, 2.749], [5.892, 1.047, 4.999], [6.776, 2.072, 8.287]]}}, "run_times": ["melt and quench on the learned potential PET-MAD-S 1.6 (with VASP's single points, to correct its pressure), 6 runs (99 to 102 atoms): 3,791 to 6,526 s each on 4 vCPUs (AMD EPYC, Intel Xeon).", "r²SCAN+rVV10 relaxation in VASP, 6 runs (99 to 102 atoms): 240 to 893 s each on 16 vCPUs (AMD EPYC, Intel Xeon).", "r²SCAN response to a field in VASP, 4 runs (99 to 102 atoms): 784 to 2,033 s each on 16 vCPUs (AMD EPYC, Intel Xeon).", "r²SCAN+rVV10 force constants in VASP, 4 runs (99 to 102 atoms): 575 to 862 s each on 16 vCPUs (AMD EPYC, Intel Xeon).", "r²SCAN+rVV10 elastic constants in VASP, 6 runs (99 to 102 atoms): 656 to 1,314 s each on 16 vCPUs (AMD EPYC, Intel Xeon).", "HSE06 levels in VASP, 4 runs (99 to 102 atoms): 119 to 257 s each on 16 vCPUs (AMD EPYC, Intel Xeon).", "r²SCAN optical spectrum in VASP, 4 runs (99 to 102 atoms): 564 to 1,007 s each on 16 vCPUs (AMD EPYC, Intel Xeon)."]}